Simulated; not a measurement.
{"formula": "Cu5Sn4", "space_group": "C2", "property": "Mössbauer parameters", "of": {"nucleus": "119Sn"}, "method": {"name": "r²SCAN", "program": "dft", "known_error": "In our tests its isomer shifts missed 27 measured ones by 0.12 mm/s on average, and its splittings were typically a quarter off, and too large for tin(II)."}, "notes": ["The parameters are for atoms at rest. Velocities are for the γ ray of 23.87 keV. The splitting has the sign of eQVzz, for the excited level's tabulated quadrupole moment Q of −132 mb (Stone, IAEA, INDC(NDS)-0833, 2021). A site's number counts its element's sites in the structure's order.", "The isomer shift is against CaSnO₃ or SnO₂, from the density at the nucleus by a straight line that is fitted to the measured shifts of 27 sites. How well it ranks similar crystals hasn't been tested.", "Spin–orbit coupling is left out, which can move the gradients at and beside Sn. In our tests it moved some heavy elements' by next to nothing, and Bi's in Bi₂Se₃ by over half.", "The remaining notes are on the crystal's structure and ground state.", "r²SCAN puts grey tin, the reference for Sn, about 0.1 eV per atom too far below white tin, the metal (against the real difference in Mehl et al., arXiv:2010.07168). So a metal's formation energy can be about 0.1 eV too high for each Sn atom, as our fit to measured intermetallics also finds, with a wide scatter. That changes its energy above the hull only where elemental Sn is a competing phase."], "structure": {"cell": {"a": 12.688, "b": 7.319, "c": 10.162, "beta": 90.55}, "sites": [["Cu", "2a", 0, 0, 0], ["Cu", "4c", 0.0071, 0.3189, 0.8745], ["Cu", "4c", 0.0077, 0.3351, 0.6235], ["Cu", "4c", 0.1606, 0.861, 0.8746], ["Cu", "4c", 0.166, 0.8403, 0.1258], ["Cu", "4c", 0.1678, 0.8549, 0.6236], ["Cu", "4c", 0.1701, 0.1771, 0.7486], ["Cu", "4c", 0.1737, 0.8336, 0.3767], ["Sn", "2a", 0, 0.6439, 0], ["Sn", "2b", 0, 0.6706, 0.5], ["Sn", "4c", 0.0092, 0.9921, 0.2686], ["Sn", "4c", 0.1512, 0.4986, 0.2491], ["Sn", "4c", 0.1643, 0.5339, 0.7513], ["Sn", "4c", 0.1684, 0.1766, 0.4802], ["Sn", "4c", 0.1787, 0.1854, 0.0184]], "relaxed_in": "r²SCAN", "starting_structure": "a calculated one from the Materials Project"}, "values": {"sites": {"Sn1": {"isomer_shift_mm_per_s": 2.14, "quadrupole_splitting_mm_per_s": 1.04, "Vzz_1e21_V_per_m2": -12.4, "asymmetry": 0.31, "Vzz_axis": "along b (towards a neighbouring Cu)"}, "Sn2": {"isomer_shift_mm_per_s": 2.23, "quadrupole_splitting_mm_per_s": -0.64, "Vzz_1e21_V_per_m2": 7.58, "asymmetry": 0.28, "Vzz_axis": "along c"}, "Sn3": {"isomer_shift_mm_per_s": 2.01, "quadrupole_splitting_mm_per_s": 0.87, "Vzz_1e21_V_per_m2": -10.5, "asymmetry": 0.03, "Vzz_axis": "towards a neighbouring Cu"}, "Sn4": {"isomer_shift_mm_per_s": 2.14, "quadrupole_splitting_mm_per_s": 1.12, "Vzz_1e21_V_per_m2": -13.1, "asymmetry": 0.41, "Vzz_axis": "towards a neighbouring Cu"}, "Sn5": {"isomer_shift_mm_per_s": 2.14, "quadrupole_splitting_mm_per_s": 1.13, "Vzz_1e21_V_per_m2": -13.2, "asymmetry": 0.41, "Vzz_axis": "along b (towards a neighbouring Cu)"}, "Sn6": {"isomer_shift_mm_per_s": 2.05, "quadrupole_splitting_mm_per_s": -0.33, "Vzz_1e21_V_per_m2": 3.81, "asymmetry": 0.59, "Vzz_axis": "along c (towards a neighbouring Cu)"}, "Sn7": {"isomer_shift_mm_per_s": 1.99, "quadrupole_splitting_mm_per_s": 0.83, "Vzz_1e21_V_per_m2": -9.88, "asymmetry": 0.23, "Vzz_axis": "towards a neighbouring Cu"}}, "mean_isomer_shift_mm_per_s": 2.08}, "ground_state": {"method": "r²SCAN", "program": "dft", "energy_above_hull_meV_per_atom": 27, "magnetic_order": "none"}, "notes_on_the_results": {"notes": ["At Sn6, a coarser mesh of k-points changes the quadrupole splitting by 0.03 mm/s.", "By Löwdin's projections, Sn1's valence shell holds 1.61 s and 2.90 p electrons, of which the p orbital along the axis of Vzz holds 1.10 electrons, and the two across it 0.90 each on average; Sn4's valence shell holds 1.61 s and 2.88 p electrons, of which the p orbital along the axis of Vzz holds 1.10 electrons, and the two across it 0.89 each on average; Sn5's valence shell holds 1.61 s and 2.88 p electrons, of which the p orbital along the axis of Vzz holds 1.10 electrons, and the two across it 0.89 each on average. These counts move charge from anions to cations, so they compare only between sites with like neighbours, and to about 0.03 electron. In our tests such counts followed large changes of a gradient, but not always those of about 10%. In a few test crystals an s electron was worth about +3.6 mm/s of shift, and a p electron −0.4."]}, "run_times": {"this_property": ["r²SCAN single point with electric field gradients, 2 runs (27 atoms): 65 s (120 k-points) and 1.7 min (240 k-points) on 16 vCPUs (AMD EPYC).", "r²SCAN single point (27 atoms, 200 k-points): 2.1 min on 16 vCPUs (AMD EPYC).", "Together these used 79 vCPU-minutes."]}}